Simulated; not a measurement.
{"material": "TiPt₃ on SiGe(110)", "family": "metallic compounds on silicon and germanium", "design": {"semiconductor": "SiGe", "face": "(110)", "contact": "TiPt3"}, "name": "TiPt₃ on SiGe(110)", "semiconductor": "SiGe", "semiconductor_face": "(110)", "contact": "TiPt3", "contact_structure": "relaxed from COD 1539263", "contact_space_group": "Pm-3m", "spin": "none, so any magnetic order is left out", "terminating_element": null, "segregated_element": null, "method": "Periodic cells of alternating semiconductor and contact, each with two interfaces and its own orientation of the contact, which takes the strain. The learned potential PET-MAD chose each cell's endings and arrangement. Our DFT code then relaxed all but the semiconductor's middle in r²SCAN (PAW, 480 eV). A barrier joins r²SCAN's Fermi level to the bulk's HSE06 band edges through the electrostatic potential in that middle, with spin–orbit coupling in the valence edge. It and the interface energy are means of the cell's two interfaces. The interface energy is against the bulk semiconductor and the strained contact, whose strain energy is the learned potential's, at the chemical potentials given, which are in the middle of any range that is left free, and against the pure element for any added atoms. That with no reservoir has each cell at the potentials that favour it least, of those that the two crystals allow. A relaxation has settled once its forces are under 0.12 eV/Å and the next step promises under 0.03 eV, or once they are under 0.35 eV/Å and two steps have gained under 0.03 eV.", "check_against_measurements": {"summary": "This method failed its comparison with measurements on such contacts. Against published barriers of 12 compound contacts on Si and Ge, half of them sputtered nitrides and most with one reading, it was 0.30 eV off (root mean square). The difference between two contacts was 0.36 eV off, which is worse than the 0.26 eV of predicting none, and had the right sign in only 7 of 18 pairs that differ by 0.2 eV or more. Three of the nitrides, including the worst miss, had an amorphous layer at the interface, which the calculation lacks, but it fails without them too. SiGe and interface energies are unchecked. So these values are this method's, and aren't known to be a real contact's.", "properties": {}}, "notes": ["every interface is clean and at 0 K; the search lets the outer 3 to 4 Å of each crystal mix, which for a reactive metal can take up most or all of the contact, as that may be only 11 Å thick", "the search is short and can miss the lowest arrangement, and the barriers have no image lowering or band bending", "the k-mesh is shifted to leave out the zone's centre, so states at a band's very edge aren't sampled; a negative barrier means that the Fermi level lies in the band, and its size is rough", "VASP supplied the band edges' small steps from the k-mesh to the true extrema, and the spin–orbit shift", "SiGe is an ordered crystal, which stands for the alloy with equal parts"], "caution": "Some of these results are doubtful; see the notes after them.", "electron_barrier_eV": 0.67, "hole_barrier_eV": 0.36, "hse06_band_gap_eV": 1.03, "interface_energy_J_per_m2": 0.15, "interface_energy_with_no_reservoir_J_per_m2": 0.8, "values_are": "means over the cells", "cells_without_a_result": 0, "barrier_standard_error_eV": 0.11, "barrier_standard_error_is": "from the difference between a cell's two interfaces", "chemical_potentials_against_the_elements_eV": {"Si": 0.01, "Ge": 0.01, "Ti": -1.86, "Pt": -0.61}, "cells": [{"contact_face": "(110)", "contact_strains_percent": [-0.0, -0.0], "area_angstrom2": 43.5, "formula": "Ge26Pt31Si26Ti8", "electron_barrier_eV": 0.68, "hole_barrier_eV": 0.36, "interface_energy_J_per_m2": 0.14, "rough_electron_barriers_at_the_semiconductors_upper_and_lower_faces_from_the_field_in_its_middle_eV": [0.75, 0.61], "k_mesh": [4, 4, 1], "largest_force_eV_per_angstrom": 0.096, "relaxation_settled": true, "thickest_mixed_layer_angstrom": 2.0, "contact_atoms": 39, "contact_atoms_over_3.6_angstrom_from_the_semiconductors": 21, "structure_from_the_learned_potential": {"lattice_angstrom": [[3.921, 5.545, 0.0], [-3.921, 5.545, 0.0], [-1.973, 1.681, 38.968]], "species": ["Pt", "Pt", "Pt", "Pt", "Pt", "Pt", "Ti", "Ti", "Pt", "Pt", "Pt", "Pt", "Ge", "Ge", "Si", "Si", "Si", "Si", "Ge", "Ge", "Ge", "Ge", "Si", "Si", "Si", "Si", "Ge", "Ge", "Si", "Si", "Ge", "Ge", "Si", "Si", "Ge", "Ge", "Si", "Si", "Ge", "Ge", "Si", "Si", "Ge", "Ge", "Si", "Si", "Ge", "Ge", "Si", "Si", "Ge", "Ge", "Si", "Ge", "Ge", "Si", "Ge", "Ge", "Si", "Si", "Pt", "Pt", "Pt", "Si", "Si", "Ge", "Ge", "Pt", "Pt", "Pt", "Pt", "Ti", "Pt", "Pt", "Ti", "Pt", "Pt", "Pt", "Pt", "Pt", "Pt", "Ti", "Ti", "Pt", "Pt", "Pt", "Pt", "Pt", "Pt", "Ti", "Ti"], "cartesian_positions_angstrom": [[-1.958, 6.464, -16.324], [1.968, 6.463, -16.324], [1.954, 3.668, -16.277], [-1.94, 3.668, -16.277], [0.008, 10.588, -15.018], [0.008, 5.094, -14.983], [0.007, 7.835, -14.914], [0.006, 2.302, -14.838], [-1.968, 6.494, -13.549], [1.982, 6.495, -13.551], [1.96, 3.76, -13.423], [-1.946, 3.759, -13.425], [0.007, 10.811, -12.329], [0.006, 4.617, -12.152], [-1.167, 7.825, -11.805], [1.186, 7.825, -11.804], [0.006, 0.075, -9.915], [0.006, 5.463, -9.816], [-1.915, 6.923, -9.733], [1.93, 6.922, -9.732], [0.005, 9.744, -7.915], [0.004, 4.098, -7.851], [-1.925, 8.321, -7.82], [1.932, 8.321, -7.819], [-3.918, 5.551, -5.907], [0.002, 5.522, -5.899], [-1.943, 6.926, -5.871], [1.95, 6.926, -5.871], [-1.96, 8.317, -3.921], [-1.96, 2.772, -3.921], [0.0, 9.703, -3.921], [0.0, 4.158, -3.921], [0.0, 0.0, -1.96], [0.0, 5.545, -1.96], [-1.96, 6.931, -1.96], [1.96, 6.931, -1.96], [-1.96, 8.317, 0.0], [-1.96, 2.772, 0.0], [0.0, 9.703, 0.0], [0.0, 4.158, 0.0], [-3.921, 5.545, 1.96], [0.0, 5.545, 1.96], [-1.96, 6.931, 1.96], [1.96, 6.931, 1.96], [1.96, 2.772, 3.921], [-1.96, 2.772, 3.921], [0.0, 9.703, 3.921], [0.0, 4.158, 3.921], [-3.91, 5.539, 5.894], [-0.018, 5.539, 5.895], [-1.962, 6.952, 5.909], [1.958, 6.885, 5.842], [-1.966, 2.763, 7.744], [-0.013, 4.166, 7.862], [0.004, 9.71, 7.861], [-1.965, 8.344, 7.884], [-1.961, 7.066, 9.929], [1.959, 7.447, 9.971], [-3.685, 5.315, 9.987], [-0.246, 5.311, 9.989], [1.956, 5.34, 11.131], [-1.967, 3.967, 11.233], [-1.969, 8.131, 12.145], [-0.17, 9.612, 12.298], [0.156, 4.069, 12.299], [-1.97, 5.871, 12.959], [1.952, 6.974, 13.085], [-0.036, 2.597, 14.28], [0.022, 8.141, 14.28], [-0.035, 10.917, 14.353], [0.016, 5.372, 14.354], [-1.968, 6.773, 15.696], [1.953, 3.957, 15.742], [-1.968, 3.971, 15.809], [1.952, 6.767, 15.84], [0.001, 2.585, 17.106], [-0.017, 8.13, 17.106], [-0.016, 10.913, 17.128], [0.001, 5.368, 17.129], [1.953, 6.757, 18.517], [-1.967, 6.754, 18.492], [1.951, 3.982, 18.462], [-1.969, 3.98, 18.496], [-0.005, 10.913, 19.903], [-0.011, 5.369, 19.904], [-0.011, 8.147, 19.887], [-0.003, 2.602, 19.887], [1.954, 3.992, 21.304], [-1.967, 3.987, 21.303], [-1.969, 6.752, 21.296], [1.952, 6.75, 21.291]]}, "structure_relaxed_in_r2scan": {"lattice_angstrom": [[3.921, 5.545, 0.0], [-3.921, 5.545, 0.0], [-1.972, 1.713, 38.93]], "species": ["Pt", "Pt", "Pt", "Pt", "Pt", "Pt", "Ti", "Ti", "Pt", "Pt", "Pt", "Pt", "Ge", "Ge", "Si", "Si", "Si", "Si", "Ge", "Ge", "Ge", "Ge", "Si", "Si", "Si", "Si", "Ge", "Ge", "Si", "Si", "Ge", "Ge", "Si", "Si", "Ge", "Ge", "Si", "Si", "Ge", "Ge", "Si", "Si", "Ge", "Ge", "Si", "Si", "Ge", "Ge", "Si", "Si", "Ge", "Ge", "Si", "Ge", "Ge", "Si", "Ge", "Ge", "Si", "Si", "Pt", "Pt", "Pt", "Si", "Si", "Ge", "Ge", "Pt", "Pt", "Pt", "Pt", "Ti", "Pt", "Pt", "Ti", "Pt", "Pt", "Pt", "Pt", "Pt", "Pt", "Ti", "Ti", "Pt", "Pt", "Pt", "Pt", "Pt", "Pt", "Ti", "Ti"], "cartesian_positions_angstrom": [[-1.958, 6.456, -16.304], [1.967, 6.456, -16.304], [1.956, 3.666, -16.266], [-1.946, 3.665, -16.266], [0.005, 10.593, -14.986], [0.005, 5.085, -14.96], [0.004, 7.827, -14.921], [0.005, 2.3, -14.861], [-1.977, 6.511, -13.524], [1.986, 6.511, -13.524], [1.937, 3.763, -13.402], [-1.928, 3.763, -13.402], [0.005, 10.768, -12.31], [0.004, 4.652, -12.135], [-1.178, 7.841, -11.771], [1.186, 7.841, -11.771], [0.004, 0.066, -9.887], [0.004, 5.494, -9.78], [-1.931, 6.937, -9.712], [1.939, 6.937, -9.713], [0.003, 9.733, -7.9], [0.003, 4.102, -7.838], [-1.933, 8.322, -7.791], [1.938, 8.322, -7.792], [-3.919, 5.548, -5.905], [0.002, 5.525, -5.892], [-1.948, 6.927, -5.863], [1.951, 6.928, -5.863], [-1.96, 8.317, -3.921], [-1.96, 2.772, -3.921], [0.0, 9.703, -3.921], [0.0, 4.158, -3.921], [0.0, 0.0, -1.96], [0.0, 5.545, -1.96], [-1.96, 6.931, -1.96], [1.96, 6.931, -1.96], [-1.96, 8.317, 0.0], [-1.96, 2.772, 0.0], [0.0, 9.703, 0.0], [0.0, 4.158, 0.0], [-3.921, 5.545, 1.96], [0.0, 5.545, 1.96], [-1.96, 6.931, 1.96], [1.96, 6.931, 1.96], [1.96, 2.772, 3.921], [-1.96, 2.772, 3.921], [0.0, 9.703, 3.921], [0.0, 4.158, 3.921], [-3.909, 5.539, 5.886], [-0.015, 5.539, 5.885], [-1.962, 6.947, 5.897], [1.959, 6.881, 5.825], [-1.962, 2.761, 7.71], [-0.005, 4.152, 7.842], [0.001, 9.696, 7.842], [-1.963, 8.32, 7.867], [-1.964, 7.016, 9.905], [1.958, 7.453, 9.961], [-3.668, 5.266, 9.996], [-0.262, 5.266, 9.996], [1.956, 5.317, 11.042], [-1.965, 3.915, 11.294], [-1.966, 8.135, 12.109], [-0.203, 9.644, 12.299], [0.193, 4.1, 12.3], [-1.967, 5.9, 12.964], [1.954, 6.993, 13.058], [-0.026, 2.621, 14.281], [0.013, 8.165, 14.282], [-0.055, 10.941, 14.336], [0.042, 5.396, 14.336], [-1.967, 6.802, 15.672], [1.954, 3.998, 15.737], [-1.967, 4.022, 15.784], [1.954, 6.791, 15.794], [0.002, 2.619, 17.098], [-0.015, 8.163, 17.098], [-0.008, 10.942, 17.12], [-0.005, 5.397, 17.12], [1.954, 6.779, 18.494], [-1.967, 6.781, 18.481], [1.954, 4.012, 18.421], [-1.967, 4.005, 18.449], [-0.005, 10.937, 19.881], [-0.008, 5.392, 19.881], [-0.009, 8.172, 19.864], [-0.004, 2.627, 19.865], [1.954, 4.013, 21.294], [-1.967, 4.009, 21.283], [-1.967, 6.776, 21.28], [1.954, 6.779, 21.276]]}}, {"contact_face": "(110)", "contact_strains_percent": [-0.0, -0.0], "area_angstrom2": 65.2, "formula": "Ge39Pt43Si39Ti12", "electron_barrier_eV": 0.66, "hole_barrier_eV": 0.38, "interface_energy_J_per_m2": 0.3, "rough_electron_barriers_at_the_semiconductors_upper_and_lower_faces_from_the_field_in_its_middle_eV": [0.73, 0.59], "depth_of_the_deepest_atom_whose_bonding_differs_from_the_bulks_angstrom": 3.8, "k_mesh": [4, 4, 1], "largest_force_eV_per_angstrom": 0.059, "relaxation_settled": true, "thickest_mixed_layer_angstrom": 2.3, "contact_atoms": 55, "contact_atoms_over_3.6_angstrom_from_the_semiconductors": 23, "structure_from_the_learned_potential": {"lattice_angstrom": [[3.921, 5.545, 0.0], [-7.841, 5.545, 0.0], [-1.727, -1.458, 37.694]], "species": ["Pt", "Pt", "Pt", "Pt", "Pt", "Pt", "Ti", "Ti", "Ti", "Pt", "Pt", "Pt", "Si", "Si", "Ge", "Pt", "Ge", "Pt", "Pt", "Si", "Pt", "Pt", "Pt", "Pt", "Si", "Ge", "Si", "Si", "Ge", "Ge", "Ge", "Ge", "Si", "Ge", "Si", "Si", "Si", "Si", "Ge", "Si", "Ge", "Ge", "Si", "Si", "Si", "Ge", "Ge", "Ge", "Si", "Si", "Si", "Ge", "Ge", "Ge", "Si", "Si", "Si", "Ge", "Ge", "Ge", "Si", "Si", "Si", "Ge", "Ge", "Ge", "Si", "Si", "Si", "Ge", "Ge", "Ge", "Si", "Si", "Si", "Ge", "Ge", "Ge", "Si", "Si", "Si", "Ge", "Ge", "Ge", "Si", "Ge", "Si", "Ge", "Ge", "Si", "Ge", "Ge", "Ge", "Pt", "Pt", "Ge", "Si", "Pt", "Pt", "Pt", "Pt", "Si", "Si", "Pt", "Pt", "Pt", "Ti", "Ti", "Ti", "Pt", "Pt", "Pt", "Pt", "Pt", "Pt", "Pt", "Pt", "Pt", "Ti", "Ti", "Ti", "Pt", "Pt", "Pt", "Pt", "Pt", "Pt", "Pt", "Pt", "Pt", "Ti", "Ti", "Ti"], "cartesian_positions_angstrom": [[0.031, 4.163, -17.776], [2.635, 5.138, -17.782], [-6.47, 6.022, -17.718], [-3.889, 6.906, -17.725], [-2.626, 3.29, -17.68], [-1.26, 7.915, -17.662], [-5.81, 8.203, -16.411], [0.624, 6.532, -16.349], [-4.619, 4.737, -16.294], [-3.305, 9.234, -16.316], [-0.604, 1.808, -16.243], [-2.0, 5.6, -16.206], [-2.089, 3.379, -15.287], [-1.816, 7.758, -15.215], [2.886, 5.112, -15.18], [0.267, 4.243, -15.101], [-5.567, 6.522, -14.435], [-2.036, 9.729, -13.695], [0.247, 8.147, -13.645], [0.271, 5.868, -13.409], [0.048, 0.902, -13.269], [-1.835, 4.754, -13.17], [-3.995, 7.77, -12.919], [2.016, 4.4, -12.883], [-1.755, 7.177, -12.352], [-4.09, 5.202, -12.326], [-1.607, 2.294, -12.243], [-6.276, 7.771, -12.009], [-3.649, 10.01, -11.744], [-0.048, 4.129, -11.436], [1.996, 6.954, -9.92], [-1.936, 6.896, -9.902], [-3.974, 5.601, -9.902], [-5.913, 6.981, -9.745], [-3.893, 11.105, -9.645], [0.035, 5.602, -9.612], [-1.951, 8.311, -7.94], [-1.952, 2.784, -7.928], [-3.92, 4.166, -7.943], [-5.888, 8.341, -7.802], [-3.912, 9.674, -7.769], [0.005, 4.166, -7.733], [-3.911, 5.524, -5.924], [-7.843, 5.56, -5.857], [-0.004, 5.579, -5.832], [-1.965, 6.949, -5.922], [-5.866, 6.916, -5.875], [1.96, 6.959, -5.918], [-1.96, 8.317, -3.921], [-5.881, 8.317, -3.921], [-1.96, 2.772, -3.921], [-3.921, 4.158, -3.921], [-3.921, 9.703, -3.921], [0.0, 4.158, -3.921], [-3.921, 5.545, -1.96], [0.0, 0.0, -1.96], [0.0, 5.545, -1.96], [-1.96, 6.931, -1.96], [-5.881, 6.931, -1.96], [1.96, 6.931, -1.96], [-1.96, 8.317, 0.0], [-5.881, 8.317, 0.0], [-1.96, 2.772, 0.0], [-3.921, 4.158, 0.0], [-3.921, 9.703, 0.0], [0.0, 4.158, 0.0], [-3.921, 5.545, 1.96], [-7.841, 5.545, 1.96], [0.0, 5.545, 1.96], [-1.96, 6.931, 1.96], [-5.881, 6.931, 1.96], [1.96, 6.931, 1.96], [-1.96, 8.317, 3.921], [1.96, 2.772, 3.921], [-1.96, 2.772, 3.921], [-3.921, 4.158, 3.921], [-3.921, 9.703, 3.921], [0.0, 4.158, 3.921], [-3.948, 5.55, 5.92], [-7.836, 5.554, 5.858], [0.023, 5.525, 5.894], [-1.949, 6.876, 5.836], [-5.885, 6.949, 5.957], [1.959, 6.924, 5.84], [-1.992, 2.873, 7.693], [-3.92, 9.618, 7.723], [-1.948, 8.234, 7.778], [-3.984, 4.157, 7.88], [-0.007, 4.233, 7.936], [-5.939, 8.269, 8.024], [-2.063, 1.441, 9.583], [-7.565, 5.417, 9.734], [-1.538, 6.898, 9.764], [0.341, 2.32, 10.151], [0.248, 5.226, 10.175], [-4.828, 7.795, 10.312], [-4.119, 4.468, 10.3], [0.167, 7.833, 11.372], [-3.108, 6.315, 11.492], [-5.807, 5.529, 11.523], [-4.516, 9.922, 11.76], [-1.446, 2.833, 11.89], [1.016, 3.721, 11.975], [-1.04, 4.998, 12.812], [-2.312, 8.689, 12.979], [0.189, 1.369, 13.003], [-3.726, 4.206, 13.068], [1.574, 6.045, 13.087], [-4.861, 7.691, 13.143], [-0.356, 7.309, 14.302], [-2.961, 6.4, 14.364], [-5.625, 5.5, 14.372], [0.945, 3.677, 14.395], [-1.711, 2.763, 14.436], [-4.291, 10.106, 14.438], [-4.965, 7.794, 15.806], [1.559, 5.972, 15.79], [-3.666, 4.112, 15.782], [0.246, 1.33, 15.77], [-1.037, 5.058, 15.777], [-2.354, 8.722, 15.764], [-5.616, 5.484, 17.164], [0.9, 3.656, 17.165], [-0.396, 7.351, 17.17], [-4.322, 10.117, 17.187], [-1.708, 2.734, 17.199], [-3.006, 6.417, 17.183], [0.287, 1.339, 18.564], [-1.059, 5.059, 18.595], [-2.357, 8.723, 18.566], [1.563, 5.968, 18.598], [-3.652, 4.113, 18.592], [-4.976, 7.801, 18.584]]}, "structure_relaxed_in_r2scan": {"lattice_angstrom": [[3.921, 5.545, 0.0], [-7.841, 5.545, 0.0], [-1.698, -1.456, 37.646]], "species": ["Pt", "Pt", "Pt", "Pt", "Pt", "Pt", "Ti", "Ti", "Ti", "Pt", "Pt", "Pt", "Si", "Si", "Ge", "Pt", "Ge", "Pt", "Pt", "Si", "Pt", "Pt", "Pt", "Pt", "Si", "Ge", "Si", "Si", "Ge", "Ge", "Ge", "Ge", "Si", "Ge", "Si", "Si", "Si", "Si", "Ge", "Si", "Ge", "Ge", "Si", "Si", "Si", "Ge", "Ge", "Ge", "Si", "Si", "Si", "Ge", "Ge", "Ge", "Si", "Si", "Si", "Ge", "Ge", "Ge", "Si", "Si", "Si", "Ge", "Ge", "Ge", "Si", "Si", "Si", "Ge", "Ge", "Ge", "Si", "Si", "Si", "Ge", "Ge", "Ge", "Si", "Si", "Si", "Ge", "Ge", "Ge", "Si", "Ge", "Si", "Ge", "Ge", "Si", "Ge", "Ge", "Ge", "Pt", "Pt", "Ge", "Si", "Pt", "Pt", "Pt", "Pt", "Si", "Si", "Pt", "Pt", "Pt", "Ti", "Ti", "Ti", "Pt", "Pt", "Pt", "Pt", "Pt", "Pt", "Pt", "Pt", "Pt", "Ti", "Ti", "Ti", "Pt", "Pt", "Pt", "Pt", "Pt", "Pt", "Pt", "Pt", "Pt", "Ti", "Ti", "Ti"], "cartesian_positions_angstrom": [[0.042, 4.156, -17.791], [2.64, 5.083, -17.744], [-6.464, 6.007, -17.678], [-3.907, 6.883, -17.693], [-2.6, 3.264, -17.684], [-1.273, 7.878, -17.682], [-5.812, 8.159, -16.293], [0.601, 6.602, -16.233], [-4.599, 4.67, -16.215], [-3.278, 9.227, -16.304], [-0.584, 1.814, -16.26], [-2.008, 5.598, -16.218], [-2.067, 3.374, -15.271], [-1.824, 7.74, -15.181], [2.908, 5.121, -15.184], [0.246, 4.287, -15.114], [-5.54, 6.404, -14.385], [-2.069, 9.652, -13.54], [0.237, 8.087, -13.696], [0.247, 5.824, -13.344], [0.046, 0.9, -13.267], [-1.842, 4.676, -13.124], [-3.978, 7.694, -12.947], [2.008, 4.328, -12.951], [-1.725, 7.212, -12.341], [-4.086, 5.124, -12.259], [-1.608, 2.301, -12.234], [-6.271, 7.746, -12.01], [-3.755, 10.07, -11.746], [-0.012, 4.074, -11.378], [1.984, 6.997, -9.913], [-1.94, 6.918, -9.899], [-3.97, 5.601, -9.858], [-5.92, 6.986, -9.736], [-3.915, 11.129, -9.616], [0.038, 5.624, -9.607], [-1.954, 8.325, -7.921], [-1.947, 2.794, -7.905], [-3.916, 4.163, -7.917], [-5.895, 8.353, -7.789], [-3.92, 9.68, -7.76], [0.004, 4.183, -7.733], [-3.916, 5.531, -5.917], [-7.844, 5.559, -5.852], [-0.002, 5.578, -5.829], [-1.964, 6.95, -5.92], [-5.872, 6.921, -5.874], [1.962, 6.959, -5.911], [-1.96, 8.317, -3.921], [-5.881, 8.317, -3.921], [-1.96, 2.772, -3.921], [-3.921, 4.158, -3.921], [-3.921, 9.703, -3.921], [0.0, 4.158, -3.921], [-3.921, 5.545, -1.96], [0.0, 0.0, -1.96], [0.0, 5.545, -1.96], [-1.96, 6.931, -1.96], [-5.881, 6.931, -1.96], [1.96, 6.931, -1.96], [-1.96, 8.317, 0.0], [-5.881, 8.317, 0.0], [-1.96, 2.772, 0.0], [-3.921, 4.158, 0.0], [-3.921, 9.703, 0.0], [0.0, 4.158, 0.0], [-3.921, 5.545, 1.96], [-7.841, 5.545, 1.96], [0.0, 5.545, 1.96], [-1.96, 6.931, 1.96], [-5.881, 6.931, 1.96], [1.96, 6.931, 1.96], [-1.96, 8.317, 3.921], [1.96, 2.772, 3.921], [-1.96, 2.772, 3.921], [-3.921, 4.158, 3.921], [-3.921, 9.703, 3.921], [0.0, 4.158, 3.921], [-3.968, 5.569, 5.897], [-7.853, 5.556, 5.855], [-0.013, 5.543, 5.87], [-1.976, 6.894, 5.831], [-5.91, 6.965, 5.964], [1.938, 6.912, 5.818], [-2.04, 2.845, 7.666], [-3.969, 9.62, 7.735], [-1.973, 8.256, 7.775], [-4.002, 4.17, 7.851], [-0.09, 4.248, 7.898], [-6.02, 8.322, 8.012], [-2.029, 1.387, 9.538], [-7.554, 5.436, 9.732], [-1.532, 6.936, 9.75], [0.39, 2.344, 10.161], [0.189, 5.224, 10.153], [-4.75, 7.796, 10.343], [-4.066, 4.455, 10.283], [0.29, 7.828, 11.294], [-3.073, 6.298, 11.505], [-5.76, 5.506, 11.53], [-4.408, 9.933, 11.798], [-1.372, 2.809, 11.881], [1.109, 3.77, 11.919], [-1.002, 4.951, 12.82], [-2.264, 8.661, 13.021], [0.242, 1.346, 13.032], [-3.67, 4.179, 13.023], [1.609, 6.065, 13.041], [-4.842, 7.66, 13.124], [-0.311, 7.282, 14.336], [-2.926, 6.381, 14.392], [-5.577, 5.472, 14.393], [1.008, 3.672, 14.381], [-1.663, 2.729, 14.434], [-4.241, 10.076, 14.472], [-4.934, 7.774, 15.816], [1.61, 5.946, 15.788], [-3.627, 4.085, 15.771], [0.302, 1.321, 15.765], [-0.998, 5.04, 15.746], [-2.296, 8.696, 15.728], [-5.584, 5.454, 17.168], [0.94, 3.641, 17.155], [-0.344, 7.337, 17.169], [-4.28, 10.091, 17.196], [-1.654, 2.723, 17.159], [-2.963, 6.387, 17.176], [0.314, 1.309, 18.556], [-1.005, 5.04, 18.59], [-2.318, 8.693, 18.565], [1.617, 5.95, 18.606], [-3.613, 4.093, 18.593], [-4.946, 7.78, 18.602]]}}, {"contact_face": "(100)", "contact_strains_percent": [6.0, -0.0], "area_angstrom2": 65.2, "formula": "Ge41Pt44Si42Ti12", "electron_barrier_eV": 0.68, "hole_barrier_eV": 0.35, "interface_energy_J_per_m2": -0.01, "rough_electron_barriers_at_the_semiconductors_upper_and_lower_faces_from_the_field_in_its_middle_eV": [0.38, 0.98], "k_mesh": [6, 2, 1], "largest_force_eV_per_angstrom": 0.038, "relaxation_settled": true, "thickest_mixed_layer_angstrom": 3.7, "contact_atoms": 56, "contact_atoms_over_3.6_angstrom_from_the_semiconductors": 28, "structure_from_the_learned_potential": {"lattice_angstrom": [[0.0, 5.545, 0.0], [-11.762, 0.0, 0.0], [1.177, -2.026, 40.072]], "species": ["Ti", "Ti", "Pt", "Pt", "Pt", "Pt", "Ti", "Ti", "Si", "Pt", "Pt", "Pt", "Si", "Si", "Ge", "Pt", "Ge", "Pt", "Pt", "Ge", "Pt", "Si", "Ge", "Ge", "Pt", "Si", "Si", "Ge", "Si", "Si", "Ge", "Ge", "Si", "Si", "Ge", "Si", "Si", "Ge", "Ge", "Si", "Si", "Si", "Ge", "Ge", "Ge", "Si", "Si", "Si", "Ge", "Ge", "Ge", "Si", "Si", "Si", "Ge", "Ge", "Ge", "Si", "Si", "Si", "Ge", "Ge", "Ge", "Si", "Si", "Si", "Ge", "Ge", "Ge", "Si", "Si", "Si", "Ge", "Ge", "Ge", "Si", "Si", "Si", "Ge", "Ge", "Ge", "Ge", "Ge", "Si", "Ge", "Si", "Si", "Si", "Si", "Ge", "Si", "Ge", "Ge", "Ge", "Ge", "Ge", "Si", "Si", "Si", "Pt", "Pt", "Pt", "Pt", "Pt", "Pt", "Pt", "Pt", "Ti", "Pt", "Ti", "Ti", "Ti", "Pt", "Pt", "Pt", "Pt", "Pt", "Pt", "Pt", "Pt", "Pt", "Pt", "Pt", "Ti", "Ti", "Ti", "Ti", "Pt", "Pt", "Pt", "Pt", "Pt", "Pt", "Pt", "Pt", "Pt", "Pt", "Pt", "Pt"], "cartesian_positions_angstrom": [[-5.198, 3.71, -17.429], [-10.862, 3.95, -16.999], [-1.75, 3.983, -16.696], [-8.155, 3.869, -17.117], [-10.607, 1.022, -17.018], [-5.3, 0.812, -17.162], [-7.902, 1.16, -17.19], [-1.506, 1.113, -16.601], [-6.636, 5.141, -15.543], [-6.433, 2.678, -15.354], [-3.607, 2.202, -15.496], [-11.518, 2.52, -14.95], [-8.944, 2.895, -15.005], [-10.228, 0.478, -14.771], [-3.138, 4.623, -14.699], [-0.738, 5.151, -14.16], [-1.838, 1.779, -13.772], [-8.037, 0.863, -13.833], [-5.355, 4.673, -13.521], [-5.058, 1.516, -13.602], [-9.91, 4.159, -13.212], [-8.789, 2.354, -12.057], [-0.227, 4.38, -11.858], [-7.7, 4.682, -11.977], [-6.211, 2.676, -11.798], [-2.098, 2.871, -11.652], [-4.202, 3.952, -11.545], [-9.716, 1.439, -9.945], [-11.738, 0.118, -9.864], [-3.992, 5.5, -9.775], [-5.901, 1.393, -9.776], [-2.018, 1.368, -9.791], [-7.827, 5.549, -9.731], [-9.801, 2.774, -7.935], [-11.746, 4.194, -7.921], [-1.96, 2.788, -7.85], [-5.866, 2.751, -7.818], [-3.924, 4.16, -7.795], [-7.828, 4.117, -7.831], [0.011, -0.01, -5.908], [-7.85, -0.005, -5.89], [-3.91, 0.015, -5.861], [-1.939, 1.394, -5.885], [-9.804, 1.402, -5.925], [-5.882, 1.375, -5.865], [-9.802, 2.772, -3.921], [-5.881, 2.772, -3.921], [-1.96, 2.772, -3.921], [0.0, 4.158, -3.921], [-7.841, 4.158, -3.921], [-3.921, 4.158, -3.921], [-7.841, 0.0, -1.96], [-3.921, 0.0, -1.96], [0.0, 0.0, -1.96], [-9.802, 1.386, -1.96], [-5.881, 1.386, -1.96], [-1.96, 1.386, -1.96], [-5.881, 2.772, 0.0], [-1.96, 2.772, 0.0], [-9.802, 2.772, 0.0], [-7.841, 4.158, 0.0], [-3.921, 4.158, 0.0], [0.0, 4.158, 0.0], [-3.921, 0.0, 1.96], [0.0, 0.0, 1.96], [-7.841, 0.0, 1.96], [-5.881, 1.386, 1.96], [-1.96, 1.386, 1.96], [-9.802, 1.386, 1.96], [-1.96, 2.772, 3.921], [-9.802, 2.772, 3.921], [-5.881, 2.772, 3.921], [-3.921, 4.158, 3.921], [0.0, 4.158, 3.921], [-7.841, 4.158, 3.921], [-0.021, 0.028, 5.834], [-7.824, 0.024, 5.845], [-3.929, -0.018, 5.914], [-1.989, 1.402, 5.916], [-9.799, 1.382, 5.892], [-5.862, 1.405, 5.923], [-7.834, 4.139, 7.748], [-0.001, 4.13, 7.719], [-9.795, 2.797, 7.839], [-3.94, 4.176, 7.929], [-5.887, 2.768, 7.938], [-1.978, 2.784, 7.912], [-11.725, 5.592, 9.551], [-7.85, 5.558, 9.624], [-9.777, 1.456, 9.823], [-3.949, 5.573, 9.908], [-1.928, 1.357, 9.862], [-5.947, 1.393, 9.942], [-10.982, 4.535, 11.496], [-8.559, 4.565, 11.639], [-3.98, 4.624, 12.138], [-1.456, 1.817, 12.176], [-6.518, 1.817, 12.304], [-9.788, 1.775, 12.353], [-11.597, 3.148, 13.349], [-8.106, 3.15, 13.546], [-11.594, 0.432, 13.388], [-8.107, 0.425, 13.612], [-5.317, 3.232, 13.735], [-2.597, 3.225, 13.662], [-5.318, 0.428, 13.776], [-2.593, 0.433, 13.71], [-10.046, 1.805, 15.265], [-9.996, 4.566, 15.249], [-0.984, 4.575, 15.464], [-6.615, 4.576, 15.734], [-3.974, 1.834, 15.644], [-1.028, 1.837, 15.526], [-6.687, 1.848, 15.728], [-3.878, 4.587, 15.749], [-2.332, 0.441, 17.525], [-11.309, 3.2, 17.352], [-8.538, 0.426, 17.12], [-5.146, 3.195, 17.732], [-11.307, 0.43, 17.328], [-8.554, 3.212, 17.134], [-5.18, 0.424, 17.721], [-2.324, 3.199, 17.544], [-0.939, 4.597, 19.387], [-9.742, 1.83, 19.184], [-7.13, 4.576, 18.989], [-3.502, 1.803, 19.569], [-0.823, 1.772, 19.417], [-9.844, 4.607, 19.197], [-7.101, 1.837, 19.03], [-3.571, 4.607, 19.563], [-2.073, 0.332, 21.626], [-11.118, 3.235, 21.241], [-8.317, 0.444, 21.035], [-5.546, 3.201, 20.851], [-11.081, 0.453, 21.318], [-8.318, 3.222, 21.044], [-5.533, 0.444, 20.849], [-2.137, 3.136, 21.452]]}, "structure_relaxed_in_r2scan": {"lattice_angstrom": [[0.0, 5.545, 0.0], [-11.762, 0.0, 0.0], [1.194, -2.041, 39.989]], "species": ["Ti", "Ti", "Pt", "Pt", "Pt", "Pt", "Ti", "Ti", "Si", "Pt", "Pt", "Pt", "Si", "Si", "Ge", "Pt", "Ge", "Pt", "Pt", "Ge", "Pt", "Si", "Ge", "Ge", "Pt", "Si", "Si", "Ge", "Si", "Si", "Ge", "Ge", "Si", "Si", "Ge", "Si", "Si", "Ge", "Ge", "Si", "Si", "Si", "Ge", "Ge", "Ge", "Si", "Si", "Si", "Ge", "Ge", "Ge", "Si", "Si", "Si", "Ge", "Ge", "Ge", "Si", "Si", "Si", "Ge", "Ge", "Ge", "Si", "Si", "Si", "Ge", "Ge", "Ge", "Si", "Si", "Si", "Ge", "Ge", "Ge", "Si", "Si", "Si", "Ge", "Ge", "Ge", "Ge", "Ge", "Si", "Ge", "Si", "Si", "Si", "Si", "Ge", "Si", "Ge", "Ge", "Ge", "Ge", "Ge", "Si", "Si", "Si", "Pt", "Pt", "Pt", "Pt", "Pt", "Pt", "Pt", "Pt", "Ti", "Pt", "Ti", "Ti", "Ti", "Pt", "Pt", "Pt", "Pt", "Pt", "Pt", "Pt", "Pt", "Pt", "Pt", "Pt", "Ti", "Ti", "Ti", "Ti", "Pt", "Pt", "Pt", "Pt", "Pt", "Pt", "Pt", "Pt", "Pt", "Pt", "Pt", "Pt"], "cartesian_positions_angstrom": [[-5.197, 3.755, -17.391], [-10.894, 3.921, -16.963], [-1.864, 4.063, -16.729], [-8.164, 3.896, -17.117], [-10.666, 1.018, -16.993], [-5.294, 0.846, -17.13], [-7.949, 1.152, -17.076], [-1.59, 1.218, -16.57], [-6.639, 5.189, -15.477], [-6.445, 2.764, -15.348], [-3.659, 2.294, -15.437], [-11.55, 2.539, -14.919], [-8.986, 2.947, -15.023], [-10.249, 0.495, -14.769], [-3.133, 4.664, -14.641], [-0.73, 5.143, -14.115], [-1.871, 1.752, -13.757], [-8.098, 0.93, -13.871], [-5.326, 4.745, -13.466], [-5.11, 1.584, -13.584], [-9.919, 4.201, -13.216], [-8.772, 2.405, -12.019], [-0.222, 4.329, -11.828], [-7.685, 4.731, -12.029], [-6.224, 2.711, -11.759], [-2.084, 2.817, -11.625], [-4.174, 3.933, -11.52], [-9.709, 1.441, -9.935], [-11.717, 0.084, -9.847], [-3.97, 5.469, -9.752], [-5.874, 1.373, -9.759], [-1.998, 1.328, -9.763], [-7.811, 5.552, -9.744], [-9.791, 2.759, -7.911], [-11.741, 4.172, -7.902], [-1.957, 2.773, -7.838], [-5.863, 2.744, -7.809], [-3.921, 4.141, -7.775], [-7.828, 4.109, -7.85], [0.011, -0.019, -5.901], [-7.849, -0.015, -5.9], [-3.91, 0.011, -5.856], [-1.938, 1.385, -5.877], [-9.806, 1.389, -5.914], [-5.886, 1.368, -5.86], [-9.802, 2.772, -3.921], [-5.881, 2.772, -3.921], [-1.96, 2.772, -3.921], [0.0, 4.158, -3.921], [-7.841, 4.158, -3.921], [-3.921, 4.158, -3.921], [-7.841, 0.0, -1.96], [-3.921, 0.0, -1.96], [0.0, 0.0, -1.96], [-9.802, 1.386, -1.96], [-5.881, 1.386, -1.96], [-1.96, 1.386, -1.96], [-5.881, 2.772, 0.0], [-1.96, 2.772, 0.0], [-9.802, 2.772, 0.0], [-7.841, 4.158, 0.0], [-3.921, 4.158, 0.0], [0.0, 4.158, 0.0], [-3.921, 0.0, 1.96], [0.0, 0.0, 1.96], [-7.841, 0.0, 1.96], [-5.881, 1.386, 1.96], [-1.96, 1.386, 1.96], [-9.802, 1.386, 1.96], [-1.96, 2.772, 3.921], [-9.802, 2.772, 3.921], [-5.881, 2.772, 3.921], [-3.921, 4.158, 3.921], [0.0, 4.158, 3.921], [-7.841, 4.158, 3.921], [-0.015, 0.018, 5.839], [-7.824, 0.014, 5.848], [-3.925, -0.015, 5.913], [-1.983, 1.401, 5.915], [-9.798, 1.378, 5.892], [-5.864, 1.402, 5.922], [-7.837, 4.137, 7.753], [0.008, 4.127, 7.73], [-9.792, 2.788, 7.842], [-3.932, 4.175, 7.923], [-5.881, 2.773, 7.926], [-1.97, 2.784, 7.906], [-11.726, 5.58, 9.57], [-7.846, 5.56, 9.623], [-9.776, 1.466, 9.855], [-3.94, 5.56, 9.907], [-1.92, 1.36, 9.865], [-5.941, 1.393, 9.93], [-10.964, 4.535, 11.512], [-8.57, 4.548, 11.618], [-3.959, 4.621, 12.158], [-1.444, 1.835, 12.186], [-6.476, 1.832, 12.295], [-9.773, 1.78, 12.362], [-11.58, 3.152, 13.371], [-8.067, 3.157, 13.524], [-11.582, 0.439, 13.403], [-8.064, 0.439, 13.561], [-5.298, 3.238, 13.752], [-2.571, 3.234, 13.679], [-5.296, 0.434, 13.776], [-2.571, 0.44, 13.708], [-10.0, 1.806, 15.291], [-9.943, 4.573, 15.234], [-1.008, 4.589, 15.449], [-6.678, 4.594, 15.654], [-3.939, 1.835, 15.61], [-1.024, 1.835, 15.503], [-6.721, 1.838, 15.662], [-3.87, 4.592, 15.702], [-2.342, 0.444, 17.479], [-11.293, 3.209, 17.291], [-8.518, 0.441, 17.134], [-5.209, 3.192, 17.619], [-11.287, 0.435, 17.272], [-8.526, 3.208, 17.151], [-5.223, 0.444, 17.613], [-2.338, 3.206, 17.497], [-0.942, 4.6, 19.349], [-9.764, 1.832, 19.179], [-7.09, 4.585, 19.012], [-3.568, 1.825, 19.488], [-0.82, 1.79, 19.339], [-9.866, 4.614, 19.166], [-7.077, 1.826, 19.038], [-3.648, 4.606, 19.464], [-2.136, 0.351, 21.445], [-11.138, 3.237, 21.19], [-8.341, 0.438, 20.998], [-5.563, 3.207, 20.858], [-11.112, 0.456, 21.274], [-8.343, 3.222, 20.993], [-5.534, 0.426, 20.871], [-2.173, 3.182, 21.318]]}}], "notes_on_the_results": {"notes": ["at hole barriers under 0.13 eV the Fermi level is inside r²SCAN's own valence band, whose holes may hold the barrier up", "in all of its cells the two crystals have mixed, so the interface isn't abrupt: the barrier there is that of the mixed layer found, and not of the contact's own crystal and face, and the interface energy includes the heat of that reaction, as far as this thin cell and short search let it go", "the search could add or remove atoms at the chemical potentials given, as if from a reservoir, and the interface energy includes what that gained; had the two crystals been their only source, with pure elements left over, the same cells would give 0.80 J/m², or less if those elements reacted in turn"]}, "run_times": ["structure search with the learned potential PET-MAD, 3 runs (91 to 139 atoms): 541 to 752 s each on 16 vCPUs (AMD EPYC).", "r²SCAN relaxation in our DFT code, 3 runs (91 to 139 atoms): 117 to 476 s each on 16 vCPUs (AMD EPYC, Intel Xeon).", "r²SCAN single point in our DFT code (91 atoms): 494 s on 16 vCPUs (Intel Xeon).", "r²SCAN single point in our DFT code, 2 runs (133 to 139 atoms): 321 to 325 s each on 16 vCPUs (Intel Xeon)."]}